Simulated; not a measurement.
{"formula": "Ag3PS4", "space_group": "P-43n", "property": "second-order optical susceptibility", "method": {"name": "r²SCAN perturbation theory to third order, for the electrons at low frequency with the ions held", "program": "The DFT code, with our own scripts for the figures over directions", "known_error": "In our tests on CdTe, ZnGeP₂, GaAs and ZnO, whose gaps in r²SCAN are under 1.5 eV, the largest entries were 1.2, 1.2, 1.35 and 3.2 times those measured with infrared light (ZnO's by Zu et al., arXiv:2304.14532), and a smaller entry was far rougher."}, "notes": ["The response has local fields but no excitons, and keeps r²SCAN's own gap, which is about 1.2 eV on its k-mesh, though a mesh can miss the band edges.", "d is half of χ⁽²⁾, in Voigt's notation with x, y and z along a, b and c. Symmetry, and Kleinman's at low frequency, gives the entries that aren't listed, and all change sign in the inverted crystal.", "A powder's d is Kurtz and Perry's root mean square over orientations, which ignores phase matching. The largest d is a size, without its sign.", "Miller's ratio is the powder's d over the cube of the mean linear susceptibility.", "A direction in square brackets is a lattice vector's.", "The remaining notes are on the crystal's structure and ground state.", "r²SCAN puts Cu's and Ag's filled d levels too high, so such a compound's gap is typically 0.6 to 1.1 eV too narrow, and can close."], "structure": {"cell": {"a": 6.926}, "sites": [["Ag", "6c", 0.25, 0.5, 0], ["P", "2a", 0, 0, 0], ["S", "8e", 0.1718, 0.1718, 0.1718]], "relaxed_in": "r²SCAN", "starting_structure": "a calculated one from the Open Quantum Materials Database"}, "values": {"powder_d_pm_per_V": 13.4, "largest_d_with_pump_and_harmonic_polarised_alike_pm_per_V": 18.3, "light_polarised_for_that_d": "along [111]", "d_pm_per_V": {"d14": 15.9}, "refractive_index": 2.587, "miller_ratio_pm_per_V": 0.073}, "ground_state": {"method": "r²SCAN", "program": "dft", "energy_above_hull_meV_per_atom": 27, "magnetic_order": "none"}, "notes_on_the_results": {"notes": ["The remaining notes are on the crystal's structure and ground state.", "The crystal lies 27 meV per atom above another structure of this formula, a measured one (COD 1510028) in space group Pmn2_1."]}, "run_times": {"this_property": ["r²SCAN DFPT Raman tensors and χ⁽²⁾ with their ground state (16 atoms, 4×4×4 k-mesh, 6×6×6 k-mesh for the density and further k-points of its own for the field's response): 2.9 min on 16 vCPUs (AMD EPYC)."]}}